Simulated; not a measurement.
{"formula": "KVO3", "space_group": "Pbcm", "property": "surface energy and band edges", "of": {"face": "(0 1 0)", "termination": "O, with K at 0.88 Å beneath it as cut"}, "method": {"name": "r²SCAN on a slab, with HSE06 for the band edges that are marked so", "program": "dft", "known_error": "In our tests on ten faces, ionisation energies were on average 0.4 eV off in HSE06 and 0.8 in r²SCAN, and up to 1.1 and 1.7 too low (MgO), and seven faces' affinities 0.3 and 0.4 eV off on average, and up to 0.9 and 1.2; the surface energy is untested."}, "notes": ["The band edges are the crystal's own, and leave out the face's states in the gap.", "The cut breaks 20.5 K–O (2.71 to 3.13 Å) bonds per nm², for the two new faces together.", "The slab is bare and stoichiometric. A learned potential (PET-OMat) chose its cut and starting positions, from which r²SCAN relaxed it, with its middle held. A reconstruction may have been missed.", "The remaining notes are on the crystal's structure and ground state.", "In a chromate or an alkali metal's vanadate, the gap in r²SCAN can be too wide, as four were by 15 to 23% in our tests."], "values": {"surface_energy_J_per_m2": 0.33, "ionisation_energy_eV": 7.05, "electron_affinity_eV": 3.63, "ionisation_energy_hse06_eV": 7.84, "electron_affinity_hse06_eV": 3.19, "gap_at_face_eV": 3.11, "filled_surface_states_above_valence_top_eV": 0.31, "tensile_surface_stress_averaged_over_directions_N_per_m": 0.2, "outer_atoms_move_out_from_slab_middle_A": {"O": 0.0}}, "structure": {"cell": {"a": 5.189, "b": 10.683, "c": 5.653}, "sites": [["K", "4d", 0.0616, 0.1041, 0.25], ["V", "4d", 0.4761, 0.8396, 0.25], ["O", "4c", 0.4126, 0.25, 0], ["O", "4d", 0.1594, 0.851, 0.25], ["O", "4d", 0.3932, 0.4787, 0.25]], "relaxed_in": "r²SCAN", "starting_structure": "a measured one from the Crystallography Open Database", "slab": {"atoms": 40, "thickness_A": 21.4, "surface_cell": {"a": 5.19, "b": 5.65, "gamma": 90.0}}}, "ground_state": {"method": "r²SCAN", "program": "dft", "energy_above_hull_meV_per_atom": 0, "magnetic_order": "none"}, "run_times": {"this_property": ["The learned potential PET-OMat, first guess at the structure, which DFT may not use (20 atoms): 11 s on 4 vCPUs (AMD EPYC).", "The learned potential PET-OMat, screening and relaxations of candidate slabs, 3 runs (at most 128 atoms): from 54 s (1 face) to 11 min (12 faces) on 16 vCPUs, summing to 14 min.", "r²SCAN relaxation in a fixed cell, 8 runs (cell with vacuum): from 10 s (20 atoms, 12 k-points, 5 steps) to 1.7 min (100 atoms, 6 k-points, 6 steps) on 16 vCPUs (Intel Xeon), summing to 5.8 min.", "r²SCAN single point, 6 runs (cell with vacuum): from 12 s (60 atoms, 3 k-points) to 52 s (60 atoms, 8 k-points) on 16 vCPUs, summing to 2.9 min.", "r²SCAN single point, 9 runs: from 10 s (20 atoms, 9 k-points, cell with vacuum) to 46 s (40 atoms, 6 k-points, cell with vacuum) on 4 vCPUs (Intel Xeon), summing to 3.6 min.", "r²SCAN single point with band energies, 4 runs (cell with vacuum): from 40 s (60 atoms, 8 k-points, bands at 18 k-points) to 2.1 min (100 atoms, 8 k-points, bands at 18 k-points) on 16 vCPUs (Intel Xeon), summing to 5.4 min.", "r²SCAN single point with band energies, 2 runs (20 atoms, bands at 1 k-point): 7 s (18 k-points) and 9 s (24 k-points) on 4 vCPUs (Intel Xeon).", "HSE06 single point with band energies (20 atoms, 18 k-points, bands at 2 k-points): 14 s on 16 vCPUs (Intel Xeon).", "HSE06 single point, 4 runs (cell with vacuum): from 24 s (20 atoms, 9 k-points) to 71 s (60 atoms, 3 k-points) on 16 vCPUs (Intel Xeon), summing to 3.7 min.", "Together these used 8.8 vCPU-hours.", "These runs were for 4 cuts of its faces together."]}}